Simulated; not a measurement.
{"formula": "Zn3P2S8", "space_group": "P-4n2", "property": "relaxed structure and ground state", "method": {"name": "vdW-DF-cx", "program": "VASP 6.6.1", "in_general": "The crystal is relaxed with density functional theory in VASP, a plane-wave PAW code, using vdW-DF-cx, a nonlocal van der Waals functional, with spin. DFT starts from a learned potential's guess (PET-MAD or PET-OMat) where that lies near the starting structure, and from the starting structure too where the guess goes far. A few collinear magnetic orders are tried wherever a moment survives, and the relaxation keeps the starting symmetry unless such an order lowers it. All this is at 0 K, for perfectly ordered crystals, without zero-point energy, spin–orbit coupling or a Hubbard U. VASP gives the energies, forces and stresses, and our own optimiser moves the atoms and the cell, with the stress corrected for the finite cutoff."}, "structure": {"cell": {"a": 7.712, "c": 9.084}, "sites": [["Zn", "2a", 0, 0, 0], ["Zn", "4h", 0, 0.5, 0.0161], ["P", "4f", 0.2436, 0.2564, 0.25], ["S", "8i", 0.0148, 0.7476, 0.8591], ["S", "8i", 0.0277, 0.2322, 0.3757]], "relaxed_in": "vdW-DF-cx", "starting_structure": "a measured one from the Crystallography Open Database", "before_relaxation": {"space_group": "P-4n2", "cell": {"a": 7.823, "c": 9.053}, "sites": [["Zn", "2a", 0, 0, 0], ["Zn", "4h", 0, 0.5, 0.0191], ["P", "4f", 0.2446, 0.2554, 0.25], ["S", "8i", 0.0216, 0.747, 0.8615], ["S", "8i", 0.0325, 0.234, 0.374]]}}, "values": {"volume_Å3_per_atom": 20.78, "density_g_per_cm3": 3.16, "formation_energy_eV_per_atom": -0.485, "band_gap_eV": 2.23, "least_direct_gap_eV": 2.23, "magnetic_order": "none"}, "measured": ["Measured at an unlisted temperature: a = 7.823 Å and c = 9.053 Å (Jörgens et al., Zeitschrift für anorganische und allgemeine Chemie 628, 1765, 2002; COD 1531661). The relaxed volume is 2.5% smaller. In the measured cell, the relaxed fractional coordinates put every atom within 0.06 Å of its measured place."], "notes_on_the_results": {"notes": ["Relaxed Zn₃P₂S₈: space group P-4n2, 26 atoms in the primitive cell, 20.78 Å³ per atom, 3.16 g/cm³", "Neighbours: Zn1 has 4 S at 2.33 Å [ZnS₄ tetrahedron]. Zn2 has 4 S (2 at 2.30 and 2 at 2.39 Å) [ZnS₄ tetrahedron, angles 103 to 129°]. P has 4 S (2 at 2.03 and 2 at 2.11 Å). S1 has 1 P at 2.11 Å and 2 Zn at 2.33 and 2.39 Å. S2 has 1 P at 2.03 Å and 1 Zn at 2.30 Å (P–S–Zn 104°). The shortest Zn–Zn distance is 3.86 Å.", "Formation energy: −0.485 eV per atom, from hcp Zn (space group P6_3/mmc), black P (space group Cmce; measured enthalpies usually start from red P or else from white P, which lies higher) and orthorhombic S₈ (space group Fddd).", "Magnetism: no moments survive from a start with parallel spins.", "Band gap (vdW-DF-cx): 2.23 eV, direct, at Γ."]}, "run_times": {"this_calculation": ["The learned potential PET-MAD, first guess at the structure, which DFT may not use (26 atoms): 10 s on 4 vCPUs (AMD EPYC).", "VASP, vdW-DF-cx single point, 2 runs (26 atoms): 74 s (8 k-points, spin-polarised, light settings) and 88 s (36 k-points) on 32 vCPUs.", "The learned potential PET-OMat, finite-difference Hessian to precondition DFT's relaxation (26 atoms): 10 s on 4 vCPUs (AMD EPYC).", "VASP, vdW-DF-cx relaxation (26 atoms, 8 k-points, 4 steps): 2.8 min on 32 vCPUs (Intel Xeon).", "VASP, vdW-DF-cx single point with band energies (26 atoms, 3×3×3 k-mesh, bands at 32 k-points): 2.5 min on 32 vCPUs (AMD EPYC).", "Together these used 4.3 vCPU-hours."]}}